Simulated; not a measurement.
{"material": "amorphous SiO₂/largely crystalline HfO₂ with an oxide layer of 75% Ag and 25% B", "family": "dipole layers between amorphous silica and largely crystalline hafnia", "design": {"dopant": "B", "codopant": "Ag", "share": 75}, "added_cations_1e14_per_cm2": {"Ag": 5.44, "B": 1.81}, "method": "Learned potentials made this structure. NEP89 quenched the two films, and PET-MAD relaxed them, and then, with every mass set to 25 u, melted the middle of the stack at 5000 K, held it at 3200 K for 4.5 ps, cooled it to 1400 K in 9 ps and then to 100 K, and relaxed it. r²SCAN at 500 eV (PAW, Γ point, dipole correction) then relaxed it for up to 12 steps, towards 0.12 eV/Å. Atoms tagged 0 stayed where the potentials put them, and those tagged 2 moved as one body. The undoped stacks' and crystalline oxides' values were calculated beforehand in the DFT code, with the same PAW files. A threshold shift is the vacuum step of a blank, which is the same stack with a layer of HfO₂, less this stack's.", "check_against_measurements": "This method missed its check: for six elements, differences between mean shifts were 0.32 V off, where 0.25 was allowed and predicting no change gives 0.44. That supports a large change's direction, and not its size. The other quantities are unchecked. No measured shift was compared for Ag. No measured shift was compared for B.", "limits": "There is no silicon channel, gate metal or fixed charge, and the layer was put at the interface by hand. The potentials have no explicit long-range electrostatics. PET-MAD's energies favour large dipoles more than r²SCAN's do, so it probably exaggerates differences between layers. The slab's free faces can set its gap. The melt's height is fixed by an assumed volume for each oxide, which the added thickness mostly repeats.", "note": "This is one small glass. Its step scatters from glass to glass by 0.6 to 1.2 V, depending on the layer, so only the mean of many is a prediction. A state's shares are as the DFT code divides it among the atoms, and another division would give other shares.", "zero_of_the_shifts": "The blank only adds HfO₂ to HfO₂, which should shift nothing, yet its vacuum step lies 0.26 ± 0.05 V from that of the stack with no layer, for an unknown cause. So the zero of these shifts is unsure by about that much, and those from the blank were mostly more negative than the measured ones.", "threshold_shift_of_all_cells_V": {"mean": -0.777, "standard_error": 0.094, "cells": 124, "mean_from_the_stack_with_no_layer": -0.51}, "r2SCAN": {"vacuum_step_hafnia_less_silica_eV": 0.639, "slab_gap_eV": 1.929, "highest_filled_state_shares": {"O": 0.38, "Si": 0.0, "Hf": 0.03, "Ag": 0.58, "B": 0.0}, "lowest_empty_state_shares": {"O": 0.46, "Si": 0.07, "Hf": 0.02, "Ag": 0.44, "B": 0.02}, "threshold_shift_V": -2.329, "largest_force_left_eV_per_angstrom": 0.117, "dopants": {"Ag": {"effective_coordination_number": 3.16, "oxygen_bond_angstrom": 2.248, "share_of_its_oxygens_on_Si": 0.32, "share_of_its_oxygens_on_Hf": 0.74}, "B": {"effective_coordination_number": 2.83, "oxygen_bond_angstrom": 1.369, "share_of_its_oxygens_on_Si": 0.83, "share_of_its_oxygens_on_Hf": 0.17}}, "Si_O_Si_bridges": 42, "oxygens_on_one_Si": 12, "O_O_bonds": 0}, "structure_from_the_learned_potentials": {"cell_angstrom": [10.5, 10.5, 29.0], "elements": "O O O O O O O O O Si O O Si Si O Si Si Si O O O O O O O Si O O O O O Si O O O O O O O O O O Si Si Si O Si O O O Si O O O Si Si O O Si Si Si O Si O Si Si O O Si O Si Si O Hf O O O O O O O Hf Hf O O O Hf Hf O Hf O O O Hf Hf O Hf O O O Hf O O O O O O Hf O O O O Hf O O Hf O Hf Hf O O O O Hf O Hf O O O O O Hf O Hf Hf O Hf Hf O Hf O Hf O O Ag B Ag O Ag O O Ag O B O Ag Ag O", "tags": "10010001001010111010110111011000110111100011001000000010111011111011000022212112122111212112221111111212121121222111112212211211122222122122212211111111111111", "positions_angstrom": [[2.817, 2.274, 10.718], [7.977, 2.748, 7.092], [0.426, 9.484, 7.674], [4.875, 5.421, 14.253], [2.584, 2.646, 5.964], [4.185, 0.449, 6.425], [9.515, 9.741, 5.487], [1.644, 5.727, 10.143], [2.039, 4.202, 7.99], [7.746, 1.691, 8.287], [1.32, 2.15, 15.731], [6.371, 1.012, 7.83], [2.583, 0.969, 9.669], [0.568, 9.525, 6.048], [4.384, 8.717, 10.832], [5.128, 4.478, 9.492], [1.782, 6.572, 11.534], [9.56, 9.828, 8.462], [6.566, 10.138, 10.415], [1.297, 8.131, 5.55], [8.24, 5.962, 10.532], [4.127, 0.518, 9.835], [8.597, 4.931, 5.85], [10.444, 10.243, 12.319], [7.568, 2.032, 9.891], [1.037, 6.033, 14.436], [0.085, 3.268, 6.462], [4.398, 3.722, 18.218], [5.449, 7.641, 13.122], [8.351, 9.051, 7.706], [9.152, 0.88, 8.292], [5.559, 10.349, 7.083], [0.52, 4.659, 15.139], [1.168, 8.054, 11.324], [2.138, 6.81, 7.726], [1.557, 10.473, 10.343], [9.737, 9.322, 9.978], [4.758, 2.92, 9.088], [1.059, 5.83, 12.776], [9.245, 4.48, 8.434], [2.243, 1.184, 8.117], [7.773, 6.522, 7.801], [0.473, 9.473, 11.025], [4.754, 7.408, 11.671], [9.147, 3.828, 6.926], [1.614, 5.299, 5.667], [4.489, 2.574, 10.688], [8.038, 7.598, 5.465], [1.598, 0.23, 5.714], [6.657, 4.666, 9.061], [1.607, 3.85, 6.472], [4.051, 5.562, 8.984], [10.165, 6.702, 6.83], [6.602, 9.758, 5.944], [6.985, 1.066, 11.083], [1.216, 6.734, 6.391], [10.173, 2.834, 13.565], [7.207, 6.584, 15.009], [5.119, 9.739, 9.847], [2.69, 1.112, 6.547], [6.171, 6.368, 13.839], [3.373, 6.631, 11.856], [9.024, 10.27, 13.147], [5.977, 6.7, 10.805], [0.127, 3.05, 15.109], [8.066, 5.465, 8.982], [4.8, 4.153, 11.098], [7.999, 0.748, 12.266], [8.619, 6.443, 6.428], [5.19, 9.317, 8.315], [2.451, 5.576, 8.739], [8.099, 9.102, 6.094], [5.509, 3.973, 21.718], [4.04, 7.474, 23.105], [2.744, 2.227, 23.48], [6.804, 5.689, 19.923], [5.186, 9.223, 23.531], [9.243, 5.76, 19.157], [7.001, 4.074, 17.875], [8.039, 3.975, 21.528], [6.434, 2.005, 16.027], [6.626, 5.723, 22.009], [1.375, 2.226, 22.005], [7.46, 9.512, 15.852], [1.538, 9.204, 19.914], [4.047, 5.923, 19.336], [1.376, 9.225, 22.003], [8.601, 7.98, 15.346], [10.437, 2.223, 23.532], [2.96, 0.265, 19.383], [6.715, 7.216, 17.845], [2.745, 9.228, 23.478], [2.743, 5.729, 23.479], [4.039, 0.473, 23.108], [8.284, 4.08, 19.455], [7.074, 0.593, 17.946], [2.691, 4.142, 19.363], [9.452, 9.14, 19.608], [1.876, 2.199, 19.793], [4.283, 1.112, 18.204], [8.143, 0.856, 16.141], [2.789, 7.475, 21.521], [3.994, 9.047, 19.112], [5.184, 5.723, 23.531], [1.633, 7.694, 17.779], [7.994, 5.726, 23.485], [6.844, 2.255, 19.884], [5.884, 2.254, 18.045], [0.259, 3.976, 21.719], [6.989, 9.257, 19.917], [0.26, 7.476, 21.718], [10.438, 9.225, 23.531], [9.29, 7.475, 23.111], [1.57, 0.325, 17.905], [9.444, 2.384, 19.188], [5.604, 5.599, 18.139], [1.391, 3.872, 17.884], [0.307, 9.147, 18.133], [4.038, 3.973, 23.109], [8.04, 0.475, 21.526], [9.313, 7.96, 17.303], [7.996, 2.227, 23.486], [8.041, 7.474, 21.527], [0.475, 2.074, 17.819], [1.594, 5.738, 19.939], [6.627, 2.225, 22.011], [8.564, 8.757, 13.426], [7.106, 5.663, 12.61], [9.576, 0.336, 17.585], [2.789, 0.475, 21.522], [5.511, 0.475, 21.719], [9.292, 0.474, 23.109], [0.261, 0.475, 21.715], [1.374, 5.727, 22.005], [2.774, 7.488, 19.386], [5.186, 2.224, 23.535], [6.627, 9.225, 22.008], [8.289, 0.348, 19.468], [5.513, 7.474, 21.718], [9.289, 3.974, 23.112], [7.995, 9.227, 23.484], [8.102, 7.49, 19.263], [2.787, 3.975, 21.524], [10.436, 5.725, 23.533], [5.683, 3.572, 14.989], [7.116, 6.132, 11.303], [1.205, 2.682, 12.146], [4.375, 5.994, 16.496], [0.232, 5.816, 17.407], [9.263, 0.511, 14.538], [5.578, 1.757, 11.596], [8.668, 4.198, 13.048], [2.631, 6.181, 14.837], [3.885, 5.9, 15.275], [0.022, 7.189, 14.859], [5.642, 9.206, 17.551], [3.317, 2.624, 16.442], [9.491, 2.708, 16.265]]}, "structure_after_r2SCAN": {"cell_angstrom": [10.5, 10.5, 29.0], "elements": "O O O O O O O O O Si O O Si Si O Si Si Si O O O O O O O Si O O O O O Si O O O O O O O O O O Si Si Si O Si O O O Si O O O Si Si O O Si Si Si O Si O Si Si O O Si O Si Si O Hf O O O O O O O Hf Hf O O O Hf Hf O Hf O O O Hf Hf O Hf O O O Hf O O O O O O Hf O O O O Hf O O Hf O Hf Hf O O O O Hf O Hf O O O O O Hf O Hf Hf O Hf Hf O Hf O Hf O O Ag B Ag O Ag O O Ag O B O Ag Ag O", "tags": "10010001001010111010110111011000110111100011001000000010111011111011000022212112122111212112221111111212121121222111112212211211122222122122212211111111111111", "positions_angstrom": [[2.854, 2.266, 10.732], [7.977, 2.748, 7.092], [0.426, 9.484, 7.674], [4.988, 5.626, 14.244], [2.584, 2.646, 5.964], [4.185, 0.449, 6.425], [9.515, 9.741, 5.487], [1.678, 5.749, 10.157], [2.039, 4.202, 7.99], [7.746, 1.691, 8.287], [1.519, 2.431, 15.748], [6.371, 1.012, 7.83], [2.615, 0.98, 9.669], [0.568, 9.525, 6.048], [4.425, 8.78, 10.83], [5.132, 4.497, 9.506], [1.844, 6.625, 11.539], [9.56, 9.828, 8.462], [6.614, 10.184, 10.379], [1.297, 8.131, 5.55], [8.265, 6.012, 10.504], [4.168, 0.558, 9.786], [8.597, 4.931, 5.85], [10.516, 10.331, 12.287], [7.574, 2.077, 9.87], [1.174, 6.277, 14.473], [0.085, 3.268, 6.462], [4.591, 4.065, 18.182], [5.541, 7.813, 13.086], [8.351, 9.051, 7.706], [9.152, 0.88, 8.292], [5.559, 10.349, 7.083], [0.677, 4.934, 15.23], [1.213, 8.094, 11.283], [2.138, 6.81, 7.726], [1.595, 10.463, 10.294], [9.754, 9.338, 9.977], [4.765, 2.943, 9.091], [1.151, 5.954, 12.823], [9.245, 4.48, 8.434], [2.243, 1.184, 8.117], [7.773, 6.522, 7.801], [0.502, 9.506, 11.018], [4.809, 7.482, 11.676], [9.147, 3.828, 6.926], [1.614, 5.299, 5.667], [4.518, 2.582, 10.693], [8.038, 7.598, 5.465], [1.598, 0.23, 5.714], [6.657, 4.666, 9.061], [1.607, 3.85, 6.472], [4.051, 5.562, 8.984], [10.165, 6.702, 6.83], [6.602, 9.758, 5.944], [7.024, 1.105, 11.078], [1.216, 6.734, 6.391], [10.351, 3.132, 13.612], [7.316, 6.81, 15.014], [5.159, 9.781, 9.84], [2.69, 1.112, 6.547], [6.282, 6.577, 13.855], [3.44, 6.689, 11.824], [9.121, 10.419, 13.168], [6.001, 6.731, 10.799], [0.311, 3.327, 15.162], [8.066, 5.465, 8.982], [4.823, 4.162, 11.106], [8.071, 0.826, 12.23], [8.619, 6.443, 6.428], [5.19, 9.317, 8.315], [2.451, 5.576, 8.739], [8.099, 9.102, 6.094], [5.672, 4.293, 21.731], [4.202, 7.794, 23.118], [2.906, 2.547, 23.493], [6.949, 6.012, 19.92], [5.349, 9.543, 23.544], [9.42, 6.072, 19.249], [7.196, 4.395, 17.866], [8.202, 4.295, 21.541], [6.658, 2.286, 16.015], [6.788, 6.043, 22.022], [1.538, 2.547, 22.018], [7.686, 9.78, 15.871], [1.7, 9.52, 19.924], [4.232, 6.251, 19.312], [1.539, 9.545, 22.016], [8.731, 8.183, 15.437], [10.6, 2.543, 23.545], [3.144, 0.586, 19.414], [6.974, 7.499, 17.797], [2.907, 9.548, 23.491], [2.906, 6.05, 23.492], [4.202, 0.794, 23.121], [8.449, 4.39, 19.479], [7.273, 0.911, 17.956], [2.888, 4.475, 19.372], [9.626, 9.432, 19.614], [2.023, 2.515, 19.792], [4.467, 1.483, 18.291], [8.353, 1.135, 16.163], [2.952, 7.795, 21.534], [4.179, 9.381, 19.189], [5.347, 6.043, 23.544], [1.865, 8.039, 17.769], [8.156, 6.046, 23.498], [7.007, 2.59, 19.889], [6.084, 2.573, 18.046], [0.422, 4.296, 21.732], [7.161, 9.566, 19.91], [0.423, 7.796, 21.731], [10.6, 9.545, 23.544], [9.453, 7.795, 23.124], [1.778, 0.632, 17.916], [9.621, 2.708, 19.207], [5.802, 5.92, 18.126], [1.605, 4.172, 17.888], [0.516, 9.457, 18.154], [4.201, 4.293, 23.122], [8.202, 0.795, 21.539], [9.547, 8.244, 17.312], [8.158, 2.547, 23.499], [8.204, 7.794, 21.54], [0.681, 2.377, 17.895], [1.785, 6.054, 19.936], [6.789, 2.546, 22.024], [8.652, 8.926, 13.485], [7.204, 5.842, 12.631], [9.779, 0.636, 17.61], [2.952, 0.796, 21.535], [5.674, 0.796, 21.732], [9.455, 0.794, 23.122], [0.423, 0.795, 21.728], [1.537, 6.047, 22.018], [2.965, 7.81, 19.408], [5.349, 2.544, 23.548], [6.79, 9.545, 22.021], [8.465, 0.631, 19.491], [5.676, 7.794, 21.73], [9.452, 4.294, 23.125], [8.158, 9.548, 23.496], [8.28, 7.794, 19.298], [2.949, 4.296, 21.537], [10.599, 6.046, 23.546], [5.886, 3.829, 14.989], [7.165, 6.219, 11.306], [1.34, 2.735, 12.231], [4.571, 6.346, 16.461], [0.435, 6.136, 17.483], [9.404, 0.773, 14.479], [5.603, 1.76, 11.588], [8.804, 4.47, 13.197], [2.774, 6.453, 14.825], [4.027, 6.175, 15.276], [0.155, 7.449, 14.821], [5.77, 9.495, 17.553], [3.501, 3.003, 16.413], [9.664, 2.969, 16.282]]}, "run_times": ["melt and quench of 2 cells with the learned potential PET-MAD, 64 runs (158 atoms): 3,214 to 6,331 s each on 4 vCPUs (AMD EPYC, Intel Xeon).", "r²SCAN relaxation, 126 runs (158 atoms): 135 to 856 s each on 16 vCPUs (AMD EPYC, Intel Xeon).", "HSE06 single point, 4 runs (158 atoms): 378 to 540 s each on 16 vCPUs (AMD EPYC)."]}